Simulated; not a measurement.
{"material": "amorphous La₀.₈Be₀.₂O₁.₀₂N₀.₂₅ on monolayer WS₂", "family": "amorphous insulators on monolayer channels", "design": {"channel": "WS2", "host": "La", "guest": "Be", "share": 0.2, "nitrogen": 0.2}, "what": "one periodic stack of amorphous La₀.₈Be₀.₂O₁.₀₂N₀.₂₅ and monolayer WS₂, with two interfaces", "formula": "Be10La39W12H8N13O53S24", "method": "A stack is periodic, with one perfect trigonal prismatic sheet of 12 formula units between the two faces of a film of the insulator. The film was melted and quenched alone by the learned potential PET-MAD, with every mass set to 25 u, and four hydrogens on each face, which extra anions balance (two H₂O in an oxide). Restraints kept it within 21 Å, the anions apart, and each hydrogen on an anion near its face. That potential, with D3's dispersion, laid the sheet on the film and set the stack's height. Then r²SCAN+rVV10 relaxed its atoms for up to about eight steps at Γ, and r²SCAN at one other k-point lined up the sheet and the film's middle by the potentials at their atoms. The insulator's edges are medians over 6 cells of the glass alone, which PET-MAD quenched and r²SCAN relaxed. They are from PBE0 with 1/ε∞ of exact exchange, in one snapshot of PET-MAD's zero-point and 300 K vibrations. The sheet is cut from the 2H crystal, as r²SCAN+rVV10 relaxes that. Its edges are the free sheet's in HSE06, each moved as spin–orbit coupling moves r²SCAN's. The code is our DFT code, but for the crystal, the spin–orbit shifts and the glass's ε∞, which are VASP's.", "check_against_measurements": {"summary": "This method failed its check, against 20 barriers for holes by photoemission on MoS₂ and WS₂ of one or more layers. A change of insulator was 1.31 eV off (root mean square), where 0.5 was allowed and predicting no change gives 1.28. The values were 1.0 eV off, and the worst, one each of TiO₂ and ZnO, 2.5 eV. Three changes of channel on silica were 0.95 eV off, against 0.57. Six conduction edges by internal photoemission were from 0.4 eV too low to 1.4 eV too high. These figures are from before hydrogen was tethered to the anions in the melt. The channel's gap, which the barrier for electrons subtracts, is unchecked, as are the density, the permittivity and the bonds.", "properties": {}}, "caveats": ["The barriers rest on the dipoles of the film's faces, which the potential and the assumed amount of hydrogen set, and the standard errors leave that out. The potential feels no long-range field, and nothing keeps a film unpolarised. So a stack's barriers are for the film's middle, between faces whose own can differ by 2 eV. An insulator that is grown on a sheet may meet it quite differently, and its screening of the sheet's gap isn't included.", "A stack has a gap if r²SCAN gives it over 0.3 eV at its one k-point. The others are averaged in, and the mean is unsound if they are the majority.", "By our own rule, a cell is partly crystallised if its cations' strongest Bragg peak is over half a perfect crystal's. Glassy ones have 0.15 to 0.4 of it, and some lie between.", "The hybrid's gaps of these glasses can miss those of real films by about 2 eV either way. Silica's is 9.9 eV against a measured 8.9 (Afanas'ev and Stesmans, 2000).", "The quick quench leaves defects in some films, such as molecules of water, or silicon with under four anions."], "this_stack": {"electron_barrier_ev": null, "hole_barrier_ev": null, "r2scan_gap_at_one_k_point_ev": 0.207}, "mean_of_all_stacks": {"electron_barrier_ev": null, "hole_barrier_ev": null, "percent_with_a_gap": 6.25}, "partly_crystallised": false, "strongest_bragg_peak_of_the_cations": 0.179, "closest_pair_across_without_hydrogen": {"atoms": "S–O", "angstrom": 2.73}, "hydrogens_on_no_anion": 0, "oxygens_with_two_or_more_hydrogens": 0, "quench_ps": 15.6, "structure_from_learned_potential": {"lattice_angstrom": [[10.97, 0.0, 0.0], [-5.485, 9.5, 0.0], [0.0, 0.0, 24.917]], "sites_fractional": [["W", 0.1922, 0.6718, 0.0521], ["S", 0.86, 0.3387, 0.9889], ["S", 0.8573, 0.3383, 0.1152], ["W", 0.3587, 0.0045, 0.0532], ["S", 0.0259, 0.6729, 0.9892], ["S", 0.0258, 0.6712, 0.1148], ["W", 0.1903, 0.1706, 0.0542], ["S", 0.859, 0.8383, 0.9898], ["S", 0.8583, 0.8389, 0.1156], ["W", 0.3593, 0.5072, 0.0536], ["S", 0.0252, 0.1713, 0.9907], ["S", 0.0225, 0.1718, 0.1152], ["W", 0.5249, 0.8378, 0.0516], ["S", 0.1929, 0.5043, 0.9896], ["S", 0.1913, 0.5058, 0.1161], ["W", 0.5259, 0.3372, 0.052], ["S", 0.191, 0.0051, 0.9917], ["S", 0.1919, 0.0037, 0.1163], ["W", 0.6922, 0.6727, 0.0526], ["S", 0.3546, 0.3384, 0.9923], ["S", 0.3628, 0.3393, 0.1144], ["W", 0.8578, 0.0043, 0.0523], ["S", 0.5252, 0.6702, 0.9898], ["S", 0.527, 0.6745, 0.1158], ["W", 0.6926, 0.1721, 0.0516], ["S", 0.3582, 0.8382, 0.989], ["S", 0.3594, 0.8383, 0.1151], ["W", 0.86, 0.5046, 0.0517], ["S", 0.5245, 0.1697, 0.9896], ["S", 0.5262, 0.1718, 0.1154], ["W", 0.0246, 0.8377, 0.053], ["S", 0.6919, 0.5062, 0.9894], ["S", 0.6928, 0.504, 0.1133], ["W", 0.0248, 0.3391, 0.0528], ["S", 0.6925, 0.004, 0.9885], ["S", 0.6905, 0.0054, 0.1135], ["La", 0.7545, 0.496, 0.5329], ["N", 0.4116, 0.5779, 0.3007], ["O", 0.8579, 0.7008, 0.4864], ["La", 0.6948, 0.9884, 0.3996], ["La", 0.0321, 0.3795, 0.4157], ["La", 0.2338, 0.114, 0.3704], ["Be", 0.8802, 0.9439, 0.2259], ["O", 0.0384, 0.0354, 0.2242], ["La", 0.0522, 0.0308, 0.6444], ["La", 0.2709, 0.2849, 0.5121], ["N", 0.2013, 0.6637, 0.737], ["La", 0.4597, 0.0467, 0.4782], ["O", 0.2795, 0.8109, 0.2715], ["O", 0.5344, 0.7186, 0.8625], ["N", 0.2859, 0.1115, 0.2706], ["O", 0.1898, 0.9101, 0.6136], ["La", 0.6395, 0.2408, 0.7914], ["O", 0.5181, 0.9398, 0.5549], ["La", 0.4295, 0.5598, 0.3931], ["O", 0.1628, 0.8448, 0.8201], ["N", 0.7725, 0.0032, 0.2321], ["La", 0.719, 0.7885, 0.5501], ["O", 0.6551, 0.5215, 0.6198], ["O", 0.1564, 0.0719, 0.8708], ["La", 0.3752, 0.6561, 0.6758], ["La", 0.996, 0.2911, 0.755], ["O", 0.2094, 0.5891, 0.6006], ["La", 0.3107, 0.812, 0.3742], ["N", 0.7796, 0.4435, 0.862], ["La", 0.1849, 0.2832, 0.8756], ["N", 0.2167, 0.3123, 0.2225], ["O", 0.9111, 0.5029, 0.6033], ["La", 0.4352, 0.0691, 0.6128], ["O", 0.8403, 0.5652, 0.3594], ["O", 0.3928, 0.4441, 0.6473], ["O", 0.4958, 0.9766, 0.8229], ["La", 0.4759, 0.0503, 0.2717], ["O", 0.8699, 0.9573, 0.7079], ["O", 0.8127, 0.0401, 0.5698], ["O", 0.8635, 0.4033, 0.7422], ["O", 0.902, 0.3979, 0.496], ["N", 0.328, 0.4326, 0.8086], ["La", 0.979, 0.335, 0.5733], ["O", 0.6133, 0.4628, 0.7548], ["O", 0.7256, 0.1156, 0.4901], ["Be", 0.7541, 0.269, 0.4861], ["Be", 0.6809, 0.072, 0.5587], ["La", 0.3653, 0.2993, 0.7361], ["O", 0.5439, 0.9225, 0.3252], ["O", 0.9148, 0.8287, 0.5919], ["La", 0.8416, 0.4203, 0.2803], ["La", 0.9828, 0.6158, 0.7895], ["Be", 0.189, 0.1468, 0.2333], ["La", 0.7251, 0.3804, 0.6669], ["O", 0.5083, 0.1905, 0.6978], ["O", 0.9128, 0.6247, 0.2342], ["La", 0.965, 0.1705, 0.2996], ["La", 0.8681, 0.7941, 0.3985], ["O", 0.1532, 0.3624, 0.3439], ["O", 0.6027, 0.2904, 0.2826], ["Be", 0.2317, 0.3384, 0.6383], ["O", 0.8313, 0.9422, 0.4734], ["La", 0.3327, 0.9409, 0.7454], ["N", 0.4189, 0.0596, 0.383], ["O", 0.9779, 0.1399, 0.8204], ["O", 0.0808, 0.8187, 0.3532], ["O", 0.5429, 0.7537, 0.7491], ["O", 0.439, 0.898, 0.6707], ["O", 0.3337, 0.1112, 0.5351], ["O", 0.0885, 0.5798, 0.3501], ["O", 0.4946, 0.5399, 0.544], ["O", 0.1262, 0.054, 0.459], ["N", 0.4321, 0.3536, 0.3728], ["La", 0.6117, 0.7836, 0.2764], ["La", 0.0942, 0.8818, 0.5218], ["La", 0.3268, 0.6445, 0.8189], ["O", 0.9841, 0.3556, 0.2458], ["O", 0.401, 0.155, 0.7989], ["O", 0.4732, 0.8063, 0.4381], ["Be", 0.8011, 0.6651, 0.2394], ["La", 0.4386, 0.3778, 0.2766], ["O", 0.8167, 0.2444, 0.3578], ["La", 0.3337, 0.0308, 0.8775], ["Be", 0.5116, 0.5064, 0.6035], ["O", 0.1497, 0.2882, 0.693], ["N", 0.7064, 0.1961, 0.6065], ["La", 0.7227, 0.6987, 0.7051], ["Be", 0.9895, 0.0691, 0.4451], ["O", 0.2509, 0.4898, 0.4644], ["La", 0.6888, 0.9988, 0.6672], ["N", 0.6267, 0.2975, 0.4767], ["La", 0.6827, 0.9194, 0.8142], ["O", 0.0717, 0.4538, 0.8413], ["O", 0.7937, 0.7631, 0.8057], ["Be", 0.8532, 0.0773, 0.5061], ["La", 0.0837, 0.6896, 0.6487], ["Be", 0.0014, 0.6523, 0.3556], ["O", 0.6593, 0.7569, 0.3688], ["O", 0.8432, 0.8097, 0.2616], ["O", 0.1869, 0.0427, 0.721], ["La", 0.5925, 0.5495, 0.8409], ["O", 0.6411, 0.5725, 0.2267], ["O", 0.7413, 0.1176, 0.7523], ["La", 0.0973, 0.8554, 0.2541], ["N", 0.1498, 0.2489, 0.5877], ["O", 0.6129, 0.7669, 0.6361], ["N", 0.9522, 0.0461, 0.3782], ["O", 0.4623, 0.307, 0.8873], ["O", 0.9383, 0.7055, 0.7138], ["La", 0.2018, 0.5413, 0.2714], ["La", 0.3424, 0.6902, 0.5207], ["La", 0.0212, 0.9559, 0.7926], ["La", 0.6297, 0.3295, 0.3852], ["O", 0.0027, 0.2013, 0.4832], ["O", 0.2338, 0.8066, 0.4802], ["H", 0.636, 0.5348, 0.1909], ["H", 0.7964, 0.0856, 0.2072], ["H", 0.2837, 0.3648, 0.1916], ["H", 0.1239, 0.2965, 0.2069], ["H", 0.4921, 0.3271, 0.9241], ["H", 0.9931, 0.4217, 0.8657], ["H", 0.7015, 0.3811, 0.8884], ["H", 0.8584, 0.5004, 0.8889]]}, "structure_after_r2scan": {"lattice_angstrom": [[10.97, 0.0, 0.0], [-5.485, 9.5, 0.0], [0.0, 0.0, 24.917]], "sites_fractional": [["W", 0.1754, 0.6186, 0.0495], ["S", 0.8412, 0.2831, 0.987], ["S", 0.8417, 0.2819, 0.1139], ["W", 0.3413, 0.9485, 0.0509], ["S", 0.0077, 0.6174, 0.9873], ["S", 0.0105, 0.6161, 0.1139], ["W", 0.1732, 0.1159, 0.0513], ["S", 0.841, 0.7823, 0.9881], ["S", 0.8418, 0.7852, 0.1146], ["W", 0.342, 0.4491, 0.0506], ["S", 0.0076, 0.1155, 0.9874], ["S", 0.0065, 0.1181, 0.1133], ["W", 0.5084, 0.7833, 0.0492], ["S", 0.1758, 0.4507, 0.9875], ["S", 0.1741, 0.4517, 0.1122], ["W", 0.5084, 0.2824, 0.0508], ["S", 0.1721, 0.9483, 0.9892], ["S", 0.1753, 0.949, 0.1143], ["W", 0.6746, 0.6176, 0.0518], ["S", 0.3402, 0.2813, 0.9879], ["S", 0.3431, 0.2816, 0.1132], ["W", 0.8407, 0.9503, 0.0505], ["S", 0.5089, 0.6148, 0.9874], ["S", 0.5062, 0.6171, 0.1138], ["W", 0.6758, 0.1148, 0.0505], ["S", 0.342, 0.7844, 0.9861], ["S", 0.3422, 0.7824, 0.1132], ["W", 0.8439, 0.4502, 0.051], ["S", 0.509, 0.1155, 0.9884], ["S", 0.5088, 0.1152, 0.1139], ["W", 0.0073, 0.7818, 0.0516], ["S", 0.6768, 0.4524, 0.9897], ["S", 0.6758, 0.4486, 0.1138], ["W", 0.007, 0.2824, 0.0501], ["S", 0.6755, 0.9496, 0.9862], ["S", 0.6733, 0.9477, 0.1132], ["La", 0.7669, 0.5153, 0.5337], ["N", 0.4253, 0.6018, 0.3004], ["O", 0.862, 0.7179, 0.4861], ["La", 0.7015, 0.0043, 0.4039], ["La", 0.0378, 0.3923, 0.4168], ["La", 0.2445, 0.1425, 0.3716], ["Be", 0.9043, 0.96, 0.2231], ["O", 0.0597, 0.0304, 0.2087], ["La", 0.0444, 0.0426, 0.6465], ["La", 0.2734, 0.305, 0.5133], ["N", 0.1988, 0.6768, 0.7373], ["La", 0.472, 0.0695, 0.4789], ["O", 0.2942, 0.8263, 0.2741], ["O", 0.5318, 0.7274, 0.8683], ["N", 0.2863, 0.1298, 0.2738], ["O", 0.1919, 0.9356, 0.6144], ["La", 0.6416, 0.274, 0.7964], ["O", 0.5266, 0.9565, 0.5559], ["La", 0.4395, 0.5777, 0.3938], ["O", 0.154, 0.8601, 0.8206], ["N", 0.7962, 0.0181, 0.2229], ["La", 0.723, 0.8028, 0.553], ["O", 0.6539, 0.5357, 0.6172], ["O", 0.1586, 0.0925, 0.874], ["La", 0.3653, 0.6638, 0.6751], ["La", 0.9739, 0.2865, 0.7534], ["O", 0.2043, 0.601, 0.599], ["La", 0.3155, 0.8278, 0.3793], ["N", 0.8151, 0.491, 0.8656], ["La", 0.1551, 0.2913, 0.8763], ["N", 0.218, 0.3213, 0.2192], ["O", 0.9115, 0.5163, 0.6063], ["La", 0.4332, 0.0863, 0.6119], ["O", 0.8521, 0.5864, 0.3566], ["O", 0.3949, 0.4588, 0.6497], ["O", 0.4608, 0.9474, 0.826], ["La", 0.4884, 0.0758, 0.2824], ["O", 0.8622, 0.9801, 0.7128], ["O", 0.8194, 0.0555, 0.5734], ["O", 0.8587, 0.4141, 0.7425], ["O", 0.913, 0.417, 0.4974], ["N", 0.3292, 0.4346, 0.8179], ["La", 0.9877, 0.3542, 0.5761], ["O", 0.6116, 0.4723, 0.7594], ["O", 0.7374, 0.1365, 0.494], ["Be", 0.7654, 0.289, 0.4877], ["Be", 0.6876, 0.0886, 0.5603], ["La", 0.358, 0.3101, 0.7388], ["O", 0.5713, 0.9471, 0.3254], ["O", 0.9156, 0.8331, 0.5947], ["La", 0.851, 0.4443, 0.2774], ["La", 0.9903, 0.6314, 0.7873], ["Be", 0.1936, 0.1565, 0.2302], ["La", 0.7189, 0.39, 0.6664], ["O", 0.4952, 0.2069, 0.6948], ["O", 0.9284, 0.6485, 0.2265], ["La", 0.961, 0.1865, 0.301], ["La", 0.8812, 0.8154, 0.3996], ["O", 0.1596, 0.3743, 0.3419], ["O", 0.6134, 0.3187, 0.2773], ["Be", 0.2346, 0.3531, 0.6402], ["O", 0.8399, 0.9606, 0.4762], ["La", 0.3299, 0.9552, 0.7444], ["N", 0.4319, 0.0806, 0.3803], ["O", 0.9549, 0.143, 0.8241], ["O", 0.0924, 0.8353, 0.3567], ["O", 0.5304, 0.7527, 0.7521], ["O", 0.4291, 0.9069, 0.6692], ["O", 0.3388, 0.1294, 0.5318], ["O", 0.1004, 0.5973, 0.3533], ["O", 0.4859, 0.563, 0.5459], ["O", 0.1265, 0.0672, 0.4574], ["N", 0.4455, 0.377, 0.3697], ["La", 0.6285, 0.8048, 0.2784], ["La", 0.1012, 0.9035, 0.5217], ["La", 0.3265, 0.658, 0.8184], ["O", 0.992, 0.3736, 0.2433], ["O", 0.4016, 0.162, 0.7979], ["O", 0.4814, 0.8235, 0.44], ["Be", 0.8196, 0.6916, 0.2362], ["La", 0.4455, 0.3994, 0.275], ["O", 0.8251, 0.2673, 0.3532], ["La", 0.3304, 0.0362, 0.8758], ["Be", 0.5098, 0.5233, 0.6042], ["O", 0.1451, 0.3159, 0.6927], ["N", 0.7094, 0.2112, 0.6081], ["La", 0.717, 0.7094, 0.7081], ["Be", 0.9933, 0.0872, 0.4472], ["O", 0.2555, 0.5077, 0.4628], ["La", 0.6785, 0.0083, 0.6681], ["N", 0.6393, 0.3181, 0.4754], ["La", 0.672, 0.9291, 0.815], ["O", 0.069, 0.462, 0.8404], ["O", 0.7814, 0.7731, 0.8069], ["Be", 0.8615, 0.0944, 0.5097], ["La", 0.0804, 0.7115, 0.6475], ["Be", 0.0123, 0.6691, 0.3581], ["O", 0.6697, 0.7726, 0.3708], ["O", 0.8624, 0.8327, 0.2629], ["O", 0.1769, 0.0622, 0.7245], ["La", 0.5915, 0.5626, 0.8449], ["O", 0.6594, 0.5987, 0.2237], ["O", 0.7136, 0.1246, 0.7554], ["La", 0.1135, 0.8714, 0.2588], ["N", 0.1559, 0.258, 0.5897], ["O", 0.6102, 0.7775, 0.6384], ["N", 0.9525, 0.0703, 0.3804], ["O", 0.5227, 0.2924, 0.8841], ["O", 0.9419, 0.7334, 0.715], ["La", 0.2117, 0.559, 0.2746], ["La", 0.3513, 0.7072, 0.5219], ["La", 0.013, 0.965, 0.7953], ["La", 0.6434, 0.355, 0.3851], ["O", 0.0112, 0.2189, 0.4862], ["O", 0.2421, 0.8289, 0.4802], ["H", 0.6519, 0.5413, 0.193], ["H", 0.8223, 0.1056, 0.2004], ["H", 0.2747, 0.3667, 0.1854], ["H", 0.124, 0.3172, 0.2116], ["H", 0.5659, 0.3225, 0.9189], ["H", 0.9862, 0.4472, 0.8607], ["H", 0.7567, 0.4171, 0.8935], ["H", 0.8818, 0.5737, 0.8895]]}, "definitions": "The barrier for holes is the channel's valence edge less the insulator's, and that for electrons is the insulator's conduction edge less the channel's. By our own rule, the glass's valence edge passes over one filled level for every 20 anions, which in oxides usually puts it 0.2 to 0.7 eV under the highest, and with nitrogen can put it further. Its conduction edge passes over up to as many empty levels that are spread over fewer than ten atoms.", "notes_on_the_results": {"why_null": "Most of this design's stacks have no gap, so charge can cross their interfaces and pin the line-up. The mean barriers are left null, as are those of each stack with no gap."}, "run_times": ["r²SCAN and HSE06 on the channel in our DFT code, 2 runs (3 to 12 atoms): 22 to 28 s each on 16 vCPUs (AMD EPYC, Intel Xeon).", "melt, quench and vibrations of the glass with PET-MAD, 6 runs (100 atoms): 1,671 to 2,107 s each on 4 vCPUs (AMD EPYC).", "r²SCAN relaxation of the glass in our DFT code, 6 runs (100 atoms): 109 to 633 s each on 16 vCPUs (AMD EPYC).", "levels of the glass in our DFT code, once with HSE06 and twice with dielectric-dependent PBE0, 6 runs (100 atoms): 277 to 577 s each on 16 vCPUs (AMD EPYC).", "melt and quench of the film with PET-MAD, 16 runs (123 atoms): 926 to 7,064 s each on 4 vCPUs (AMD EPYC, Intel Xeon).", "relaxation of the sheet on the film with PET-MAD and D3, 16 runs (159 atoms): 321 to 2,666 s each on 4 vCPUs (AMD EPYC, Intel Xeon).", "r²SCAN+rVV10 relaxation of the stack in our DFT code, 16 runs (159 atoms): 98 to 328 s each on 16 vCPUs (AMD EPYC, Intel Xeon)."]}